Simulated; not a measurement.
{"series": "H that takes the H off one passivated site (at H188, a dangling bond on C, backed by three Si) in a stack of SiO₂ on the polar faces of 4H-SiC (model 3), by that H", "what_changes": "that H", "about": "These values are gathered from the members' own records, and the series may have further members that aren't given here. A pair of members is compared in the methods that have both. The methods disagree on it if two put it in opposite orders, each by more than any stated margin, and it's otherwise too close to tell if one is within that margin. Signs are counted likewise. A percentage is null where the mean size is within the margin. Agreement between methods doesn't show that they're right.", "quantities": [{"quantity": "the barrier from the start, in eV", "methods_and_checks": ["Plane-wave PAW DFT, with waves that fade out about a cutoff of 510 eV and end at 561, the one k-point (¼, ¼, ¼) and 0.01 eV of Gaussian smearing. A learned potential proposed each route, and r²SCAN and HSE06 each relaxed its ends and its elastic band, unless a member's note says otherwise. The other hybrids are single points on HSE06's path, and the other functionals on r²SCAN's. Each member has its own lowest route, so the partner atoms can differ, as well as what the series changes. A route has a start and an end. Each is this route's own local minimum, with the reactants or the products side by side, and their lowest form can lie well under it. A site alone was relaxed once from the clean stack's structure, with no search for lower forms. Against 10 measured activation energies of H₂'s reaction with dangling bonds and of the H's loss, with zero-point terms, HSE06 was 0.35 eV off on average (16% of their size). That missed our marks, but beat predicting no change between like cases. The others' mean misses were: HISS 0.36 eV (17%), r²SCAN 0.39 eV (18%). At the Si and Ge of a channel, its barriers counted from H₂ in the gas were on average 0.33 eV too low (21%), and its energies to free an H atom 0.48 eV too high (18%). Some of the measured barriers count from H₂ dissolved in the oxide, which could move that first error by 0.1 eV (6%) either way. Those are all in Si, SiGe, SiC or SiO₂, and no other material's, passivant's or step's energy was checked. For SiO₂ on the polar faces of 4H-SiC (model 3), the HSE06 barrier for holes from 4H-SiC into amorphous SiO₂, at its (0001) face, is 0.30 eV (11%) under the median of 4 laboratories' measurements, which span 1.1 eV. For SiO₂ on the polar faces of 4H-SiC (model 3), the HSE06 barrier for electrons from the valence edge of 4H-SiC into amorphous SiO₂, at its (0001) face, is 1.05 eV (18%) under one laboratory's measurement."], "members": [{"member": "H in a bond of the channel, with the charge +1", "note": "The step is C–H + H in a bond of the channel → bare C + H₂, in a cell of charge +1. In HSE06 and r²SCAN H282 starts on C3 alone, and not midway in a bond. In r²SCAN the path from the end has to climb at least 0.81 eV out of a well past the top, which is more than its barrier. So no rate is given that way. In r²SCAN the path passes a well of at least 0.81 eV, so it is more than one step, and only one of its tops was climbed.", "HSE06": 2.45, "HISS": 2.58, "r²SCAN": 2.21}, {"member": "a proton on an anion", "note": "The step is C–H + H on an anion → bare C + H₂, in a cell of charge +1. In HSE06 the program warned that an end may lie above its minimum, which would make the barrier from it too low.", "HSE06": 2.51, "HISS": 2.63, "r²SCAN": 2.18}], "agreement": {"margin": 0.05, "all methods": {"on_each_member's_sign": {"agree": 2, "disagree": 0}, "on_each_pair's_order": {"agree": 0, "disagree": 0, "too_close_to_tell": 1}}, "HISS against HSE06": {"on_each_member's_sign": {"agree": 2, "disagree": 0}, "on_each_pair's_order": {"agree": 0, "disagree": 0, "too_close_to_tell": 1}, "mean_difference": 0.125, "mean_absolute_difference_as_percent_of_the_mean_size": 5.0, "mean_absolute_difference_in_changes_between_members_as_percent_of_their_mean_size": 16.7}, "r²SCAN against HSE06": {"on_each_member's_sign": {"agree": 2, "disagree": 0}, "on_each_pair's_order": {"agree": 0, "disagree": 0, "too_close_to_tell": 1}, "mean_difference": -0.285, "mean_absolute_difference_as_percent_of_the_mean_size": 11.5, "mean_absolute_difference_in_changes_between_members_as_percent_of_their_mean_size": 150.0}}}, {"quantity": "the reverse barrier, in eV", "methods_and_checks": ["Plane-wave PAW DFT, with waves that fade out about a cutoff of 510 eV and end at 561, the one k-point (¼, ¼, ¼) and 0.01 eV of Gaussian smearing. A learned potential proposed each route, and r²SCAN and HSE06 each relaxed its ends and its elastic band, unless a member's note says otherwise. The other hybrids are single points on HSE06's path, and the other functionals on r²SCAN's. Each member has its own lowest route, so the partner atoms can differ, as well as what the series changes. A route has a start and an end. Each is this route's own local minimum, with the reactants or the products side by side, and their lowest form can lie well under it. A site alone was relaxed once from the clean stack's structure, with no search for lower forms. Against 10 measured activation energies of H₂'s reaction with dangling bonds and of the H's loss, with zero-point terms, HSE06 was 0.35 eV off on average (16% of their size). That missed our marks, but beat predicting no change between like cases. The others' mean misses were: HISS 0.36 eV (17%), r²SCAN 0.39 eV (18%). At the Si and Ge of a channel, its barriers counted from H₂ in the gas were on average 0.33 eV too low (21%), and its energies to free an H atom 0.48 eV too high (18%). Some of the measured barriers count from H₂ dissolved in the oxide, which could move that first error by 0.1 eV (6%) either way. Those are all in Si, SiGe, SiC or SiO₂, and no other material's, passivant's or step's energy was checked. For SiO₂ on the polar faces of 4H-SiC (model 3), the HSE06 barrier for holes from 4H-SiC into amorphous SiO₂, at its (0001) face, is 0.30 eV (11%) under the median of 4 laboratories' measurements, which span 1.1 eV. For SiO₂ on the polar faces of 4H-SiC (model 3), the HSE06 barrier for electrons from the valence edge of 4H-SiC into amorphous SiO₂, at its (0001) face, is 1.05 eV (18%) under one laboratory's measurement."], "members": [{"member": "H in a bond of the channel, with the charge +1", "note": "The step is C–H + H in a bond of the channel → bare C + H₂, in a cell of charge +1. In HSE06 and r²SCAN H282 starts on C3 alone, and not midway in a bond. In r²SCAN the path from the end has to climb at least 0.81 eV out of a well past the top, which is more than its barrier. So no rate is given that way. In r²SCAN the path passes a well of at least 0.81 eV, so it is more than one step, and only one of its tops was climbed.", "HSE06": 0.23, "HISS": 0.18, "r²SCAN": 0.47}, {"member": "a proton on an anion", "note": "The step is C–H + H on an anion → bare C + H₂, in a cell of charge +1. In HSE06 the program warned that an end may lie above its minimum, which would make the barrier from it too low.", "HSE06": 0.2, "HISS": 0.15}], "agreement": {"margin": 0.05, "all methods": {"on_each_member's_sign": {"agree": 2, "disagree": 0}, "on_each_pair's_order": {"agree": 0, "disagree": 0, "too_close_to_tell": 1}}, "HISS against HSE06": {"on_each_member's_sign": {"agree": 2, "disagree": 0}, "on_each_pair's_order": {"agree": 0, "disagree": 0, "too_close_to_tell": 1}, "mean_difference": -0.05, "mean_absolute_difference_as_percent_of_the_mean_size": 23.3, "mean_absolute_difference_in_changes_between_members_as_percent_of_their_mean_size": null}}}, {"quantity": "the reaction energy, in eV", "methods_and_checks": ["Plane-wave PAW DFT, with waves that fade out about a cutoff of 510 eV and end at 561, the one k-point (¼, ¼, ¼) and 0.01 eV of Gaussian smearing. A learned potential proposed each route, and r²SCAN and HSE06 each relaxed its ends and its elastic band, unless a member's note says otherwise. The other hybrids are single points on HSE06's path, and the other functionals on r²SCAN's. Each member has its own lowest route, so the partner atoms can differ, as well as what the series changes. A route has a start and an end. Each is this route's own local minimum, with the reactants or the products side by side, and their lowest form can lie well under it. A site alone was relaxed once from the clean stack's structure, with no search for lower forms. Against 10 measured activation energies of H₂'s reaction with dangling bonds and of the H's loss, with zero-point terms, HSE06 was 0.35 eV off on average (16% of their size). That missed our marks, but beat predicting no change between like cases. The others' mean misses were: HISS 0.36 eV (17%), r²SCAN 0.39 eV (18%). At the Si and Ge of a channel, its barriers counted from H₂ in the gas were on average 0.33 eV too low (21%), and its energies to free an H atom 0.48 eV too high (18%). Some of the measured barriers count from H₂ dissolved in the oxide, which could move that first error by 0.1 eV (6%) either way. Those are all in Si, SiGe, SiC or SiO₂, and no other material's, passivant's or step's energy was checked. For SiO₂ on the polar faces of 4H-SiC (model 3), the HSE06 barrier for holes from 4H-SiC into amorphous SiO₂, at its (0001) face, is 0.30 eV (11%) under the median of 4 laboratories' measurements, which span 1.1 eV. For SiO₂ on the polar faces of 4H-SiC (model 3), the HSE06 barrier for electrons from the valence edge of 4H-SiC into amorphous SiO₂, at its (0001) face, is 1.05 eV (18%) under one laboratory's measurement."], "members": [{"member": "H in a bond of the channel, with the charge +1", "note": "The step is C–H + H in a bond of the channel → bare C + H₂, in a cell of charge +1. In HSE06 and r²SCAN H282 starts on C3 alone, and not midway in a bond. In r²SCAN the path from the end has to climb at least 0.81 eV out of a well past the top, which is more than its barrier. So no rate is given that way. In r²SCAN the path passes a well of at least 0.81 eV, so it is more than one step, and only one of its tops was climbed.", "HSE06": 2.22, "HISS": 2.4, "r²SCAN": 1.75}, {"member": "a proton on an anion", "note": "The step is C–H + H on an anion → bare C + H₂, in a cell of charge +1. In HSE06 the program warned that an end may lie above its minimum, which would make the barrier from it too low.", "HSE06": 2.3, "HISS": 2.49}], "agreement": {"margin": 0.05, "all methods": {"on_each_member's_sign": {"agree": 2, "disagree": 0}, "on_each_pair's_order": {"agree": 1, "disagree": 0}}, "HISS against HSE06": {"on_each_member's_sign": {"agree": 2, "disagree": 0}, "on_each_pair's_order": {"agree": 1, "disagree": 0}, "mean_difference": 0.185, "mean_absolute_difference_as_percent_of_the_mean_size": 8.2, "mean_absolute_difference_in_changes_between_members_as_percent_of_their_mean_size": 12.5}}}]}